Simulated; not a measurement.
{"material": "amorphous SiO₂/largely crystalline HfO₂ with an oxide layer of 50% Ge and 50% Lu", "family": "dipole layers between amorphous silica and largely crystalline hafnia", "design": {"dopant": "Ge", "codopant": "Lu", "share": 50}, "added_cations_1e14_per_cm2": {"Ge": 3.63, "Lu": 3.63}, "method": "Learned potentials made this structure. NEP89 quenched the two films, and PET-MAD relaxed them, and then, with every mass set to 25 u, melted the middle of the stack at 5000 K, held it at 3200 K for 4.5 ps, cooled it to 1400 K in 9 ps and then to 100 K, and relaxed it. r²SCAN at 500 eV (PAW, Γ point, dipole correction) then relaxed it for up to 12 steps, towards 0.12 eV/Å. Atoms tagged 0 stayed where the potentials put them, and those tagged 2 moved as one body. The undoped stacks' and crystalline oxides' values were calculated beforehand in the DFT code, with the same PAW files. A threshold shift is the vacuum step of a blank, which is the same stack with a layer of HfO₂, less this stack's.", "check_against_measurements": "This method missed its check: for six elements, differences between mean shifts were 0.32 V off, where 0.25 was allowed and predicting no change gives 0.44. That supports a large change's direction, and not its size. The other quantities are unchecked. No measured shift was compared for Ge. No measured shift was compared for Lu.", "limits": "There is no silicon channel, gate metal or fixed charge, and the layer was put at the interface by hand. The potentials have no explicit long-range electrostatics. PET-MAD's energies favour large dipoles more than r²SCAN's do, so it probably exaggerates differences between layers. The slab's free faces can set its gap. The melt's height is fixed by an assumed volume for each oxide, which the added thickness mostly repeats.", "note": "This is one small glass. Its step scatters from glass to glass by 0.6 to 1.2 V, depending on the layer, so only the mean of many is a prediction. A state's shares are as the DFT code divides it among the atoms, and another division would give other shares.", "zero_of_the_shifts": "The blank only adds HfO₂ to HfO₂, which should shift nothing, yet its vacuum step lies 0.26 ± 0.05 V from that of the stack with no layer, for an unknown cause. So the zero of these shifts is unsure by about that much, and those from the blank were mostly more negative than the measured ones. This layer's mean shift is negative from the blank and positive from the stack with no layer, so the calculation doesn't show which way it moves a threshold.", "threshold_shift_of_all_cells_V": {"mean": -0.124, "standard_error": 0.075, "cells": 124, "mean_from_the_stack_with_no_layer": 0.142}, "r2SCAN": {"vacuum_step_hafnia_less_silica_eV": -3.239, "slab_gap_eV": 2.685, "highest_filled_state_shares": {"O": 0.94, "Si": 0.03, "Hf": 0.0, "Lu": 0.02, "Ge": 0.0}, "lowest_empty_state_shares": {"O": 0.48, "Si": 0.01, "Hf": 0.32, "Lu": 0.0, "Ge": 0.19}, "threshold_shift_V": 1.65, "largest_force_left_eV_per_angstrom": 0.109, "dopants": {"Ge": {"effective_coordination_number": 4.84, "oxygen_bond_angstrom": 1.826, "share_of_its_oxygens_on_Si": 0.16, "share_of_its_oxygens_on_Hf": 0.79}, "Lu": {"effective_coordination_number": 5.1, "oxygen_bond_angstrom": 2.217, "share_of_its_oxygens_on_Si": 0.52, "share_of_its_oxygens_on_Hf": 0.57}}, "Si_O_Si_bridges": 39, "oxygens_on_one_Si": 18, "O_O_bonds": 0}, "structure_from_the_learned_potentials": {"cell_angstrom": [10.5, 10.5, 29.0], "elements": "O Si O O Si O O O O O O O Si Si O O Si Si O O Si O O O O O O Si Si O Si Si O Si Si Si O Si O O O Si Si O O O O O Si Si O O Si Si O O O O O O Si O O O O Si O O O O Si O O O O Hf O O Hf O O O O O O O Hf O O O O O O Hf O O O O Hf O O O Hf Hf O O Hf Hf O O O O O O O O Hf O Hf O Hf Hf O Hf O Hf O Hf O Hf Hf O Hf O O Hf O Hf Hf O O Hf O Hf O O Lu O Lu O Lu O O O O O O Lu O O Ge Ge O O Ge Ge", "tags": "1110101000100111000001001001111110110001010111110001001000010100101100101222221122111122212121221122121111222111111212221222212121112121222112111111111111111111111111", "positions_angstrom": [[2.719, 5.198, 10.426], [2.946, 6.698, 11.047], [1.369, 1.534, 14.576], [10.174, 3.996, 5.246], [4.168, 1.169, 10.685], [6.128, 1.006, 5.724], [5.664, 1.51, 10.194], [4.032, 7.667, 8.348], [0.287, 7.834, 7.562], [8.171, 8.088, 7.912], [3.946, 1.153, 12.267], [9.475, 1.37, 5.637], [5.433, 10.312, 6.618], [3.726, 4.148, 9.62], [9.832, 8.527, 9.878], [8.743, 10.018, 11.685], [9.619, 8.668, 8.312], [2.504, 10.096, 6.88], [2.319, 4.42, 5.625], [2.261, 8.677, 6.078], [0.765, 8.012, 6.018], [6.922, 6.822, 10.001], [1.303, 0.606, 6.507], [10.314, 9.224, 5.407], [9.116, 7.336, 12.109], [5.412, 8.695, 6.301], [7.575, 3.194, 5.548], [5.744, 6.151, 10.902], [1.489, 0.423, 15.75], [4.979, 10.074, 15.401], [5.897, 8.898, 15.947], [8.5, 1.045, 11.21], [8.585, 4.17, 11.903], [4.936, 7.294, 7.043], [9.415, 6.887, 13.665], [10.051, 3.559, 11.351], [6.409, 2.52, 7.85], [6.594, 1.3, 8.912], [6.242, 6.45, 7.49], [10.252, 4.148, 9.846], [8.523, 5.543, 8.47], [9.705, 8.728, 11.461], [10.264, 0.127, 6.291], [8.022, 1.103, 9.645], [3.436, 2.565, 10.034], [6.751, 2.938, 17.774], [4.482, 7.175, 10.798], [2.815, 0.838, 16.571], [9.132, 2.937, 5.955], [0.816, 5.0, 5.878], [6.099, 10.469, 8.101], [2.241, 7.883, 10.183], [6.217, 2.586, 6.225], [9.75, 4.507, 8.344], [0.46, 3.983, 16.408], [9.269, 3.171, 7.559], [0.504, 5.069, 7.476], [4.152, 6.164, 6.167], [0.719, 6.55, 5.314], [4.016, 10.038, 10.295], [3.755, 4.588, 6.397], [7.234, 8.38, 15.186], [2.544, 9.824, 8.472], [3.454, 4.271, 7.961], [0.672, 9.002, 12.103], [7.463, 6.754, 8.483], [5.202, 4.734, 10.16], [9.85, 1.93, 11.258], [3.888, 0.28, 6.477], [4.923, 3.544, 5.899], [3.349, 8.8, 9.408], [9.679, 10.195, 7.754], [3.822, 9.192, 18.116], [2.702, 2.443, 21.734], [10.476, 2.434, 21.928], [4.106, 7.684, 22.224], [2.734, 0.686, 23.685], [7.986, 0.686, 23.685], [2.645, 9.254, 19.657], [8.583, 3.043, 14.586], [10.47, 5.931, 21.933], [7.98, 4.185, 23.7], [3.895, 4.318, 20.134], [1.599, 4.494, 19.327], [6.551, 7.824, 19.75], [3.434, 3.175, 14.481], [9.353, 4.181, 22.224], [2.73, 4.183, 23.694], [0.295, 0.68, 23.744], [0.122, 0.214, 16.615], [2.694, 5.929, 21.737], [3.819, 5.913, 18.231], [7.943, 5.929, 21.738], [7.848, 5.901, 19.619], [7.953, 2.445, 21.738], [10.477, 9.429, 21.925], [7.988, 0.366, 15.832], [9.04, 7.719, 20.112], [1.444, 2.434, 23.316], [7.983, 7.682, 23.689], [6.308, 9.278, 17.532], [5.542, 7.689, 23.754], [5.121, 7.557, 18.288], [7.779, 2.188, 16.159], [9.514, 5.851, 18.374], [0.907, 2.004, 18.828], [4.106, 4.185, 22.223], [6.695, 2.437, 23.321], [5.223, 9.434, 21.932], [6.563, 4.205, 19.901], [9.138, 0.73, 20.034], [9.101, 4.018, 20.018], [6.538, 5.996, 18.079], [3.45, 0.671, 19.973], [2.663, 6.93, 12.624], [0.292, 7.682, 23.749], [1.402, 8.082, 13.63], [5.546, 0.685, 23.746], [9.358, 7.68, 22.221], [5.539, 4.185, 23.753], [7.553, 9.55, 19.602], [4.112, 0.687, 22.22], [2.731, 7.682, 23.691], [6.69, 5.934, 23.324], [5.227, 2.438, 21.931], [7.678, 2.459, 19.585], [5.219, 5.937, 21.938], [9.01, 9.165, 15.918], [2.7, 9.433, 21.736], [5.28, 4.339, 18.272], [10.464, 3.973, 18.235], [1.609, 7.259, 19.406], [1.443, 9.43, 23.316], [0.423, 6.322, 13.93], [7.952, 9.432, 21.737], [2.705, 2.571, 19.589], [0.289, 4.181, 23.75], [9.363, 0.682, 22.219], [6.693, 9.434, 23.318], [6.505, 0.741, 19.46], [6.177, 3.941, 13.667], [1.439, 5.929, 23.32], [5.099, 7.491, 16.133], [10.36, 7.772, 18.563], [6.071, 6.186, 12.464], [8.97, 9.566, 18.127], [1.234, 3.665, 14.417], [4.056, 2.669, 18.143], [3.652, 0.921, 14.242], [5.365, 4.765, 16.081], [4.719, 0.629, 17.502], [9.095, 2.14, 17.901], [10.32, 7.852, 16.668], [7.45, 1.676, 12.317], [5.708, 1.967, 15.584], [0.66, 3.841, 12.449], [0.815, 9.732, 19.017], [6.31, 6.253, 14.51], [3.9, 7.547, 20.141], [1.985, 9.606, 14.85], [2.779, 5.876, 19.74], [10.212, 0.618, 18.465], [8.323, 6.025, 14.401], [9.758, 8.47, 14.224], [5.052, 3.48, 14.977], [7.702, 3.24, 13.073]]}, "structure_after_r2SCAN": {"cell_angstrom": [10.5, 10.5, 29.0], "elements": "O Si O O Si O O O O O O O Si Si O O Si Si O O Si O O O O O O Si Si O Si Si O Si Si Si O Si O O O Si Si O O O O O Si Si O O Si Si O O O O O O Si O O O O Si O O O O Si O O O O Hf O O Hf O O O O O O O Hf O O O O O O Hf O O O O Hf O O O Hf Hf O O Hf Hf O O O O O O O O Hf O Hf O Hf Hf O Hf O Hf O Hf O Hf Hf O Hf O O Hf O Hf Hf O O Hf O Hf O O Lu O Lu O Lu O O O O O O Lu O O Ge Ge O O Ge Ge", "tags": "1110101000100111000001001001111110110001010111110001001000010100101100101222221122111122212121221122121111222111111212221222212121112121222112111111111111111111111111", "positions_angstrom": [[2.718, 5.171, 10.406], [2.95, 6.668, 11.009], [1.274, 1.41, 14.606], [10.174, 3.996, 5.246], [4.166, 1.153, 10.663], [6.128, 1.006, 5.724], [5.665, 1.525, 10.198], [4.032, 7.667, 8.348], [0.287, 7.834, 7.562], [8.171, 8.088, 7.912], [3.925, 1.121, 12.256], [9.475, 1.37, 5.637], [5.433, 10.312, 6.618], [3.73, 4.13, 9.599], [9.884, 8.477, 9.856], [8.726, 9.855, 11.675], [9.619, 8.668, 8.312], [2.504, 10.096, 6.88], [2.319, 4.42, 5.625], [2.261, 8.677, 6.078], [0.765, 8.012, 6.018], [6.923, 6.843, 9.996], [1.303, 0.606, 6.507], [10.314, 9.224, 5.407], [9.205, 7.12, 11.976], [5.412, 8.695, 6.301], [7.575, 3.194, 5.548], [5.748, 6.14, 10.858], [1.298, 0.232, 15.709], [4.777, 9.904, 15.493], [5.68, 8.664, 15.909], [8.489, 0.877, 11.175], [8.482, 4.005, 11.78], [4.936, 7.294, 7.043], [9.4, 6.652, 13.534], [9.97, 3.42, 11.274], [6.409, 2.52, 7.85], [6.594, 1.3, 8.912], [6.242, 6.45, 7.49], [10.238, 4.077, 9.828], [8.523, 5.543, 8.47], [9.717, 8.592, 11.426], [10.264, 0.127, 6.291], [8.011, 1.004, 9.628], [3.435, 2.554, 10.036], [6.161, 2.21, 17.585], [4.482, 7.151, 10.796], [2.491, 0.526, 16.728], [9.132, 2.937, 5.955], [0.816, 5.0, 5.878], [6.099, 10.469, 8.101], [2.253, 7.876, 10.185], [6.217, 2.586, 6.225], [9.75, 4.507, 8.344], [0.203, 3.745, 16.317], [9.269, 3.171, 7.559], [0.504, 5.069, 7.476], [4.152, 6.164, 6.167], [0.719, 6.55, 5.314], [4.033, 10.022, 10.291], [3.755, 4.588, 6.397], [7.026, 8.134, 15.154], [2.544, 9.824, 8.472], [3.454, 4.271, 7.961], [0.668, 8.887, 12.102], [7.463, 6.754, 8.483], [5.208, 4.722, 10.14], [9.824, 1.788, 11.231], [3.888, 0.28, 6.477], [4.923, 3.544, 5.899], [3.35, 8.796, 9.393], [9.679, 10.195, 7.754], [3.546, 8.819, 17.994], [2.301, 2.069, 21.541], [10.075, 2.061, 21.736], [3.705, 7.311, 22.031], [2.333, 0.312, 23.492], [7.585, 0.313, 23.492], [2.294, 8.887, 19.457], [8.222, 2.94, 14.533], [10.069, 5.558, 21.74], [7.579, 3.812, 23.506], [3.523, 3.965, 19.964], [1.221, 4.142, 19.174], [6.181, 7.402, 19.624], [3.215, 3.126, 14.303], [8.952, 3.808, 22.031], [2.329, 3.81, 23.501], [-0.106, 0.306, 23.55], [-0.152, -0.034, 16.455], [2.292, 5.555, 21.544], [3.496, 5.522, 18.011], [7.542, 5.555, 21.546], [7.483, 5.537, 19.422], [7.552, 2.071, 21.545], [10.076, 9.056, 21.732], [7.741, 0.086, 15.587], [8.666, 7.386, 19.916], [1.043, 2.06, 23.123], [7.582, 7.309, 23.496], [6.054, 8.935, 17.519], [5.14, 7.315, 23.561], [4.789, 7.169, 18.124], [7.362, 1.861, 15.919], [9.137, 5.519, 18.197], [0.499, 1.68, 18.697], [3.705, 3.812, 22.03], [6.294, 2.064, 23.128], [4.822, 9.06, 21.739], [6.21, 3.795, 19.569], [8.783, 0.366, 19.834], [8.705, 3.671, 19.866], [6.217, 5.642, 17.868], [3.117, 0.323, 19.768], [2.666, 6.844, 12.606], [-0.11, 7.309, 23.556], [1.353, 7.912, 13.592], [5.145, 0.312, 23.553], [8.957, 7.307, 22.028], [5.138, 3.812, 23.56], [7.213, 9.126, 19.395], [3.711, 0.314, 22.027], [2.33, 7.308, 23.498], [6.289, 5.561, 23.131], [4.826, 2.064, 21.738], [7.298, 2.041, 19.381], [4.818, 5.563, 21.745], [8.847, 8.931, 15.714], [2.299, 9.059, 21.543], [4.958, 3.942, 17.949], [10.079, 3.636, 18.077], [1.273, 6.896, 19.176], [1.042, 9.056, 23.123], [0.401, 6.111, 13.904], [7.551, 9.059, 21.544], [2.31, 2.238, 19.394], [-0.112, 3.807, 23.557], [8.962, 0.308, 22.026], [6.292, 9.06, 23.125], [6.151, 0.324, 19.467], [5.976, 3.855, 13.261], [1.038, 5.556, 23.127], [4.858, 7.256, 15.996], [10.023, 7.422, 18.37], [6.11, 6.207, 12.415], [8.663, 9.23, 17.921], [1.075, 3.595, 14.348], [3.627, 2.403, 17.963], [3.511, 0.786, 14.186], [5.299, 4.416, 15.855], [4.426, 0.327, 17.599], [8.689, 1.867, 17.715], [10.072, 7.539, 16.492], [7.423, 1.468, 12.284], [5.458, 1.76, 15.024], [0.54, 3.735, 12.395], [0.478, 9.393, 18.857], [6.26, 6.075, 14.42], [3.528, 7.145, 19.954], [1.855, 9.457, 14.798], [2.438, 5.499, 19.529], [9.87, 0.28, 18.286], [8.284, 5.839, 14.286], [9.663, 8.253, 14.077], [4.889, 3.344, 14.54], [7.55, 3.087, 12.908]]}, "run_times": ["melt and quench of 2 cells with the learned potential PET-MAD, 64 runs (166 atoms): 2,081 to 5,269 s each on 4 vCPUs (AMD EPYC, Intel Xeon).", "r²SCAN relaxation, 128 runs (166 atoms): 111 to 739 s each on 16 vCPUs (AMD EPYC, Intel Xeon).", "HSE06 single point, 4 runs (166 atoms): 415 to 2,049 s each on 16 vCPUs (AMD EPYC, Intel Xeon)."]}